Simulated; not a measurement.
{"material": "Ni₃B on H-terminated diamond(111)", "family": "contacts to diamond", "design": {"semiconductor": "diamond", "face": "(111)", "contact": "Ni3B", "termination": "H"}, "name": "Ni₃B on H-terminated diamond(111)", "semiconductor": "diamond", "semiconductor_face": "(111)", "contact": "Ni3B", "contact_structure": "relaxed from COD 8102955", "contact_space_group": "Pnma", "spin": "none, so any magnetic order is left out", "terminating_element": "H", "segregated_element": null, "method": "Periodic cells of alternating semiconductor and contact, each with two interfaces and its own orientation of the contact, which takes the strain. The learned potential PET-MAD chose each cell's endings and arrangement. Our DFT code then relaxed all but the semiconductor's middle in r²SCAN (PAW, 480 eV). A barrier joins r²SCAN's Fermi level to the bulk's HSE06 band edges through the electrostatic potential in that middle, with spin–orbit coupling in the valence edge. It and the interface energy are means of the cell's two interfaces. The interface energy is against the bulk semiconductor and the strained contact, whose strain energy is the learned potential's, at the chemical potentials given, which are in the middle of any range that is left free, and against the pure element for any added atoms. That with no reservoir has each cell at the potentials that favour it least, of those that the two crystals allow. A relaxation has settled once its forces are under 0.12 eV/Å and the next step promises under 0.03 eV, or once they are under 0.35 eV/Å and two steps have gained under 0.03 eV.", "check_against_measurements": {"summary": "This method failed its comparison with measurements on such contacts. Against published hole barriers of 38 contacts on bare or terminated diamond, it was 0.62 eV off (root mean square), and 0.31 eV too high on average. The difference between two contacts or terminations was 0.66 eV off, which ties with the 0.67 eV of predicting none. Compounds and interface energies are unchecked. That comparison came before terminated faces were made to keep their order, and a rerun of most of those cases was no better. The calculated gap is 5.30 eV, against a measured 5.47 (as quoted by Baumann and Nemanich, Journal of Applied Physics 83, 2072, 1998). So these values are this method's, and aren't known to be a real contact's.", "properties": {}}, "notes": ["with one cell, the barrier is that of the arrangement found, and another search could give a different one", "every interface is clean and at 0 K; the search lets the outer 3 to 4 Å of each crystal mix, which for a reactive metal can take up most or all of the contact, as that may be only 11 Å thick", "the search is short and can miss the lowest arrangement, and the barriers have no image lowering or band bending", "the k-mesh is shifted to leave out the zone's centre, so states at a band's very edge aren't sampled; a negative barrier means that the Fermi level lies in the band, and its size is rough", "VASP supplied the band edges' small steps from the k-mesh to the true extrema, and the spin–orbit shift", "each face has one terminating atom for each of its outer atoms, and the search favoured arrangements that keep that layer on it under the contact"], "electron_barrier_eV": 4.05, "hole_barrier_eV": 1.25, "hse06_band_gap_eV": 5.3, "interface_energy_J_per_m2": 1.35, "interface_energy_with_no_reservoir_J_per_m2": 1.35, "values_are": "means over the cells", "cells_without_a_result": 0, "barrier_standard_error_eV": 0.14, "barrier_standard_error_is": "from the 0.14 eV by which such a contact's cells usually scatter", "chemical_potentials_against_the_elements_eV": {"C": 0.0, "Ni": -0.16, "B": -0.48}, "cells": [{"contact_face": "(010)", "contact_strains_percent": [0.5, -2.0], "area_angstrom2": 22.0, "formula": "C72H8B8Ni24", "electron_barrier_eV": 4.05, "hole_barrier_eV": 1.25, "interface_energy_J_per_m2": 1.35, "k_mesh": [6, 6, 1], "largest_force_eV_per_angstrom": 0.189, "relaxation_settled": true, "thickest_mixed_layer_angstrom": 0.0, "contact_atoms": 32, "contact_atoms_over_3.6_angstrom_from_the_semiconductors": 28, "structure_from_the_learned_potential": {"lattice_angstrom": [[0.0, 4.361, 0.0], [-5.035, 0.0, 0.0], [-0.726, -2.209, 35.229]], "species": ["Ni", "Ni", "B", "B", "Ni", "Ni", "Ni", "Ni", "H", "H", "H", "H", "C", "C", "C", "C", "C", "C", "C", "C", "C", "C", "C", "C", "C", "C", "C", "C", "C", "C", "C", "C", "C", "C", "C", "C", "C", "C", "C", "C", "C", "C", "C", "C", "C", "C", "C", "C", "C", "C", "C", "C", "C", "C", "C", "C", "C", "C", "C", "C", "C", "C", "C", "C", "C", "C", "C", "C", "C", "C", "C", "C", "C", "C", "C", "C", "C", "C", "C", "C", "C", "C", "C", "C", "H", "H", "H", "H", "Ni", "Ni", "Ni", "Ni", "B", "B", "Ni", "Ni", "Ni", "Ni", "Ni", "Ni", "B", "B", "Ni", "Ni", "Ni", "Ni", "Ni", "Ni", "B", "B", "Ni", "Ni"], "cartesian_positions_angstrom": [[-2.514, 2.515, -13.924], [-5.031, 3.35, -13.922], [-4.036, 2.111, -12.697], [-1.517, 3.753, -12.696], [-3.304, 0.279, -12.622], [-0.785, 1.224, -12.622], [-2.537, 2.559, -11.515], [-0.018, 3.306, -11.512], [-2.517, 2.916, -9.572], [-5.026, 2.89, -9.57], [-3.772, 0.73, -9.562], [-1.257, 0.722, -9.562], [-3.78, 0.727, -8.46], [-1.26, 0.725, -8.46], [-2.516, 2.899, -8.44], [-5.034, 2.907, -8.438], [-3.772, 3.634, -7.973], [-2.519, 1.446, -7.97], [-5.038, 1.451, -7.971], [-1.26, 3.633, -7.972], [-5.036, 1.457, -6.423], [-3.78, 3.634, -6.42], [-2.518, 1.45, -6.422], [-1.257, 3.633, -6.421], [-1.261, 2.18, -5.907], [-2.518, -0.004, -5.908], [-3.775, 2.179, -5.908], [-0.002, 0.004, -5.905], [-2.518, -0.003, -4.366], [-1.258, 2.18, -4.366], [-3.776, 2.18, -4.367], [-0.002, 0.0, -4.363], [-3.776, 0.726, -3.853], [0.001, 2.906, -3.853], [-1.261, 0.727, -3.852], [-2.517, 2.904, -3.851], [-3.777, 0.727, -2.313], [0.0, 2.907, -2.313], [-1.259, 0.727, -2.313], [-2.518, 2.907, -2.313], [-2.518, 1.454, -1.799], [-3.777, 3.634, -1.799], [0.0, 1.454, -1.799], [-1.259, 3.634, -1.799], [-2.518, 1.454, -0.257], [-3.777, 3.634, -0.257], [0.0, 1.454, -0.257], [-1.259, 3.634, -0.257], [-1.259, 2.18, 0.257], [-2.518, 4.361, 0.257], [-3.777, 2.18, 0.257], [0.0, 4.361, 0.257], [-1.259, 2.18, 1.799], [-2.518, 4.361, 1.799], [-3.777, 2.18, 1.799], [0.0, 4.361, 1.799], [0.0, 2.907, 2.313], [-1.259, 0.727, 2.313], [-2.518, 2.907, 2.313], [-3.777, 0.727, 2.313], [0.0, 2.907, 3.851], [-1.26, 0.728, 3.852], [-2.516, 2.907, 3.85], [-3.78, 0.728, 3.854], [-2.519, 1.454, 4.364], [-0.002, 1.454, 4.365], [-1.258, 3.635, 4.365], [-3.775, 3.633, 4.362], [-2.515, 1.451, 5.907], [-5.033, 1.454, 5.906], [-3.779, 3.632, 5.903], [-1.261, 3.632, 5.907], [-1.256, 2.18, 6.423], [-5.036, 4.36, 6.415], [-3.774, 2.18, 6.421], [-2.521, 4.357, 6.417], [-5.036, 4.366, 7.965], [-2.52, 4.361, 7.967], [-3.776, 2.18, 7.972], [-1.257, 2.18, 7.973], [0.001, 2.913, 8.436], [-2.517, 2.907, 8.442], [-3.777, 0.725, 8.457], [-1.261, 0.724, 8.453], [-3.774, 0.723, 9.56], [-1.259, 0.72, 9.556], [-5.033, 2.905, 9.57], [-2.52, 2.922, 9.575], [-0.031, 3.28, 11.505], [-2.547, 2.533, 11.505], [-4.297, 1.198, 12.614], [-1.778, 0.25, 12.615], [-3.567, 3.726, 12.688], [-1.05, 2.082, 12.689], [-0.052, 3.321, 13.914], [-2.57, 2.487, 13.915], [-3.242, 0.313, 14.705], [-0.724, 1.135, 14.706], [-1.506, 3.414, 15.964], [-4.026, 2.396, 15.964], [-2.229, 1.551, 15.95], [-4.746, 4.258, 15.95], [-0.728, 1.128, 17.195], [-3.245, 0.319, 17.195], [-2.564, 2.501, 18.025], [-0.046, 3.308, 18.026], [-4.303, 1.233, 19.255], [-1.783, 0.213, 19.256], [-3.581, 3.731, 19.271], [-1.064, 2.076, 19.272], [-0.05, 3.315, 20.515], [-2.569, 2.492, 20.516]]}, "structure_relaxed_in_r2scan": {"lattice_angstrom": [[0.0, 4.361, 0.0], [-5.035, 0.0, 0.0], [-0.747, -2.207, 35.252]], "species": ["Ni", "Ni", "B", "B", "Ni", "Ni", "Ni", "Ni", "H", "H", "H", "H", "C", "C", "C", "C", "C", "C", "C", "C", "C", "C", "C", "C", "C", "C", "C", "C", "C", "C", "C", "C", "C", "C", "C", "C", "C", "C", "C", "C", "C", "C", "C", "C", "C", "C", "C", "C", "C", "C", "C", "C", "C", "C", "C", "C", "C", "C", "C", "C", "C", "C", "C", "C", "C", "C", "C", "C", "C", "C", "C", "C", "C", "C", "C", "C", "C", "C", "C", "C", "C", "C", "C", "C", "H", "H", "H", "H", "Ni", "Ni", "Ni", "Ni", "B", "B", "Ni", "Ni", "Ni", "Ni", "Ni", "Ni", "B", "B", "Ni", "Ni", "Ni", "Ni", "Ni", "Ni", "B", "B", "Ni", "Ni"], "cartesian_positions_angstrom": [[-2.502, 2.528, -13.925], [-5.02, 3.329, -13.925], [-4.022, 2.098, -12.692], [-1.504, 3.758, -12.691], [-3.29, 0.273, -12.636], [-0.772, 1.223, -12.636], [-2.518, 2.549, -11.515], [0.0, 3.306, -11.515], [-2.512, 2.912, -9.579], [-5.038, 2.903, -9.58], [-3.78, 0.716, -9.563], [-1.259, 0.733, -9.561], [-3.777, 0.726, -8.458], [-1.256, 0.728, -8.456], [-2.517, 2.902, -8.449], [-5.034, 2.91, -8.45], [-3.773, 3.633, -7.974], [-2.517, 1.451, -7.971], [-5.033, 1.457, -7.971], [-1.26, 3.633, -7.975], [-5.036, 1.455, -6.421], [-3.774, 3.63, -6.422], [-2.517, 1.452, -6.421], [-1.256, 3.633, -6.421], [-1.259, 2.179, -5.908], [-2.516, -0.002, -5.912], [-3.776, 2.176, -5.908], [0.005, 0.0, -5.912], [-2.514, -0.002, -4.369], [-1.261, 2.179, -4.365], [-3.774, 2.179, -4.364], [0.001, -0.002, -4.369], [-3.775, 0.723, -3.855], [-0.0, 2.905, -3.856], [-1.256, 0.725, -3.854], [-2.517, 2.907, -3.851], [-3.777, 0.727, -2.313], [0.0, 2.907, -2.313], [-1.259, 0.727, -2.313], [-2.518, 2.907, -2.313], [-2.518, 1.454, -1.799], [-3.777, 3.634, -1.799], [0.0, 1.454, -1.799], [-1.259, 3.634, -1.799], [-2.518, 1.454, -0.257], [-3.777, 3.634, -0.257], [0.0, 1.454, -0.257], [-1.259, 3.634, -0.257], [-1.259, 2.18, 0.257], [-2.518, 4.361, 0.257], [-3.777, 2.18, 0.257], [0.0, 4.361, 0.257], [-1.259, 2.18, 1.799], [-2.518, 4.361, 1.799], [-3.777, 2.18, 1.799], [0.0, 4.361, 1.799], [0.0, 2.907, 2.313], [-1.259, 0.727, 2.313], [-2.518, 2.907, 2.313], [-3.777, 0.727, 2.313], [-0.001, 2.906, 3.852], [-1.258, 0.727, 3.854], [-2.52, 2.909, 3.853], [-3.776, 0.729, 3.855], [-2.516, 1.456, 4.365], [-0.001, 1.454, 4.367], [-1.259, 3.634, 4.365], [-3.779, 3.635, 4.366], [-2.519, 1.452, 5.909], [-5.036, 1.453, 5.91], [-3.775, 3.634, 5.909], [-1.259, 3.634, 5.908], [-1.26, 2.181, 6.419], [-5.035, 4.36, 6.42], [-3.778, 2.18, 6.42], [-2.517, 4.36, 6.422], [-5.037, 4.36, 7.971], [-2.517, 4.359, 7.973], [-3.776, 2.176, 7.972], [-1.257, 2.178, 7.971], [0.002, 2.907, 8.443], [-2.517, 2.904, 8.445], [-3.778, 0.722, 8.458], [-1.259, 0.725, 8.46], [-3.78, 0.726, 9.562], [-1.262, 0.719, 9.564], [-5.034, 2.905, 9.572], [-2.515, 2.921, 9.575], [-0.038, 3.281, 11.504], [-2.556, 2.525, 11.504], [-4.302, 1.197, 12.626], [-1.784, 0.247, 12.626], [-3.57, 3.733, 12.682], [-1.052, 2.072, 12.68], [-0.055, 3.303, 13.914], [-2.572, 2.502, 13.914], [-3.259, 0.322, 14.714], [-0.741, 1.122, 14.714], [-1.522, 3.414, 15.967], [-4.04, 2.391, 15.967], [-2.238, 1.547, 15.965], [-4.756, 4.258, 15.965], [-0.74, 1.118, 17.21], [-3.257, 0.325, 17.21], [-2.563, 2.506, 18.031], [-0.046, 3.299, 18.031], [-4.299, 1.234, 19.274], [-1.781, 0.21, 19.274], [-3.583, 3.727, 19.276], [-1.065, 2.077, 19.276], [-0.044, 3.302, 20.526], [-2.562, 2.502, 20.526]]}}], "run_times": ["structure search with the learned potential PET-MAD (112 atoms): 733 s on 16 vCPUs (Intel Xeon).", "r²SCAN relaxation in our DFT code (112 atoms): 429 s on 16 vCPUs (Intel Xeon).", "r²SCAN single point in our DFT code (112 atoms): 327 s on 16 vCPUs (Intel Xeon)."]}